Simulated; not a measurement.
{"formula": "Ra2CuAmO6", "space_group": "I4/mmm", "property": "altermagnetism and spin splitting", "method": {"name": "r²SCAN+U (U = 3 eV on Cu)", "program": "dft", "known_error": "Its classing of a given order agreed with a second analysis for all 137 antiferromagnets in our tests, so it is as sure as the calculated order and structure."}, "notes": ["In the calculated order, spins are parallel out to 4.11 Å, and opposed in all of the Am–Cu pairs at 4.51 Å and in none of the Am–Am pairs at 5.81 Å. The real crystal's pattern can be another.", "The values leave out spin–orbit coupling.", "The remaining notes are on the crystal's structure and ground state.", "Nearly all the compounds of Am and Ra from which the hull is built are copies of like elements' compounds, so a missing competing phase is likelier than usual.", "A partly filled 5f shell has several states in r²SCAN, and a calculation can end in one that is up to 0.1 eV per atom above the lowest, with another gap and another ranking of the magnetic orders. In our tests against measurement, r²SCAN bound trivalent americium too weakly, by about 0.8 eV for each Am atom, and tetravalent by 0.4. So it can make americium divalent where it really isn't.", "The moments on americium are the spins alone, without the orbital moment. In trivalent americium, the usual kind, the orbital moment cancels the spin, so americium may really have no moment.", "r²SCAN puts the filled 5f levels of americium too high and the empty ones too low, so the real gap may be much wider than r²SCAN's, as it was by 1.5 to 2 eV in our tests of three dioxides.", "r²SCAN+U can choose the wrong magnetic order, or give one to a crystal that really has none."], "caution": "The crystal's structure or ground state is in some doubt; see the notes after the results.", "structure": {"cell": {"a": 5.811, "c": 9.029}, "sites": [["Ra", "4d", 0, 0.5, 0.25], ["Cu", "2a", 0, 0, 0], ["Am", "2b", 0, 0, 0.5], ["O", "4e", 0, 0, 0.2818], ["O", "8h", 0.2406, 0.2406, 0]], "relaxed_in": "r²SCAN+U (U = 3 eV on Cu)", "starting_structure": "a guess, made by putting other elements into another crystal's structure, with its cell estimated from like compounds, by learned potentials and a fit to DFT's volumes"}, "values": {"is_altermagnet": false, "largest_spin_moment_within_a_sphere_μB": 3.28}, "ground_state": {"method": "r²SCAN+U", "program": "dft", "energy_above_hull_meV_per_atom": 0, "magnetic_order": "antiferromagnetic"}, "notes_on_the_results": {"notes": ["It isn't an altermagnet, since a translation takes one spin's atoms to the other's, which makes the two spins' bands the same at every k-point. None of the orders that were searched is one.", "The remaining notes are on the crystal's structure and ground state.", "A distortion to a lower symmetry strains the crystal by up to 0.4% and shifts atoms by up to 0.04 Å, which is averaged out in the structure that is given."]}}